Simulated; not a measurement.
{"formula": "NaAgCdF4", "space_group": "Imma", "property": "spin–orbit splittings at the band edges", "method": {"name": "r²SCAN with spin–orbit coupling", "program": "dft", "known_error": "In our tests on 11 semiconductors with no atom heavier than tellurium, r²SCAN's split-off energies were typically 5% under the measured ones (in Carrier and Wei, arXiv:cond-mat/0403409), while its gaps are usually too narrow, and its spin splittings have had only one test against measurement (Sakano et al., arXiv:1205.3005)."}, "notes": ["The bands, and so the gap, were made self-consistent with spin–orbit coupling, with no atom moved.", "The crystal has an inversion, which with time reversal keeps every level twofold, so no band's spins are split.", "Coordinates of k are in the reciprocal axes of the conventional cell.", "The remaining notes are on the crystal's structure and ground state.", "r²SCAN puts Cu's and Ag's filled d levels too high, so such a compound's gap is typically 1 to 2 eV too narrow, and can close."], "structure": {"cell": {"a": 6.537, "b": 7.004, "c": 9.614}, "sites": [["Na", "4c", 0.25, 0.25, 0.25], ["Ag", "4e", 0, 0.25, 0.6527], ["Cd", "4a", 0, 0, 0], ["F", "8h", 0, 0.0311, 0.2266], ["F", "8i", 0.2199, 0.25, 0.0066]], "relaxed_in": "r²SCAN", "starting_structure": "a calculated one from the Alexandria database"}, "values": {"r²SCAN_gap_without_the_coupling_eV": 2.07, "r²SCAN_gap_with_the_coupling_eV": 1.95, "valence_top_at": "zone-boundary point k = (0.5, 0, 0.5)", "conduction_bottom_at": "Γ", "valence_spin_splitting_meV": 0, "valence_spin_splitting_coefficient_α_eV_Å": 0, "conduction_spin_splitting_meV": 0, "conduction_spin_splitting_coefficient_α_eV_Å": 0}, "ground_state": {"method": "r²SCAN", "program": "dft", "energy_above_hull_meV_per_atom": 53, "magnetic_order": "none"}, "notes_on_the_results": {"notes": ["Without the coupling, neither edge is a threefold level that lies clear of the other bands, so no split-off energy is given."]}, "run_times": {"this_property": ["r²SCAN+SOC single point with band energies (14 atoms, 48 k-points, with a search for the band edges over many further k-points): 17 s on 16 vCPUs (Intel Xeon)."]}}